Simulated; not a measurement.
{"material": "amorphous SiO₂/largely crystalline HfO₂ with an oxide layer of Dy, at 3.6×10¹⁴ cations/cm²", "family": "thinner and thicker dipole layers between amorphous silica and largely crystalline hafnia", "design": {"dopant": "Dy", "codopant": null, "share": 50, "cations": 4}, "added_cations_1e14_per_cm2": {"Dy": 3.63}, "method": "Learned potentials made this structure. NEP89 quenched the two films, and PET-MAD relaxed them, and then, with every mass set to 25 u, melted the middle of the stack at 5000 K, held it at 3200 K for 4.5 ps, cooled it to 1400 K in 9 ps and then to 100 K, and relaxed it. r²SCAN in our DFT code at 500 eV (PAW, Γ point, dipole correction) then relaxed it for up to 12 steps, towards 0.12 eV/Å. Atoms tagged 0 stayed where the potentials put them, and those tagged 2 moved as one body. The undoped stacks' and crystalline oxides' values were calculated beforehand in our DFT code, with the same PAW files. A threshold shift is the vacuum step of a blank, which is the same stack with a layer of HfO₂, less this stack's. The learned potential is poor for open 4f shells, so it melted Y in place of Dy, and only the DFT relaxation tells the two apart. There Dy is trivalent, with its 4f electrons held in the core, so their levels are left out of the gap. The blank's layer has as many cations as this one. What HSE06 adds to the blank is taken from a blank with eight. No cell was tested for whether bonds still join the silica to the hafnia.", "check_against_measurements": "At this dose the method failed its check. With La, Al and Y, mean shifts from the blank were 0.165 V off, where predicting no shift gives 0.166, though the three came out in the measured order. From the stack with no layer, which wasn't the check's zero, they were 0.05 V off. The measured values were interpolated or scaled from other doses, and the other elements and quantities are unchecked at this one. Measured with Dy alone, in other stacks: about −0.25 V from a 1 nm cap, of which an unknown share reached the interface (Van Elshocht et al., Journal of Vacuum Science and Technology B 27, 209, 2009).", "limits": "There is no silicon channel, gate metal or fixed charge, and the layer was put at the interface by hand. The potentials have no explicit long-range electrostatics. PET-MAD's energies favour large dipoles more than r²SCAN's do, so it probably exaggerates differences between layers. The slab's free faces can set its gap. The melt's height is fixed by an assumed volume for each oxide, which the added thickness mostly repeats.", "note": "This is one small glass. Its step scatters from glass to glass by 0.6 to 1.2 V, depending on the layer, so only the mean of many is a prediction. A state's shares are as our DFT code divides it among the atoms, and another division would give other shares.", "caution": "Some of these results are doubtful; see the notes after them.", "zero_of_the_shifts": "The blank only adds HfO₂ to HfO₂, which should shift nothing, yet its vacuum step lies 0.21 ± 0.05 V from that of the stack with no layer, for an unknown cause. So the zero of these shifts is unsure by about that much, and those from the blank were mostly more negative than the measured ones. This layer's mean shift is negative from the blank and positive from the stack with no layer, so the calculation doesn't show which way it moves a threshold.", "threshold_shift_of_all_cells_V": {"mean": -0.096, "standard_error": 0.072, "cells": 127, "mean_from_the_stack_with_no_layer": 0.116}, "r2SCAN": {"vacuum_step_hafnia_less_silica_eV": -0.698, "slab_gap_eV": 4.38, "highest_filled_state_shares": {"O": 0.96, "Si": 0.0, "Hf": 0.04, "Dy": 0.0}, "lowest_empty_state_shares": {"O": 0.43, "Si": 0.01, "Hf": 0.51, "Dy": 0.05}, "threshold_shift_V": -0.716, "largest_force_left_eV_per_angstrom": 1.333, "dopants": {"Dy": {"effective_coordination_number": 5.42, "oxygen_bond_angstrom": 2.268, "share_of_its_oxygens_on_Si": 0.58, "share_of_its_oxygens_on_Hf": 0.63}}, "Si_O_Si_bridges": 40, "oxygens_on_one_Si": 16, "O_O_bonds": 0}, "structure_from_the_learned_potentials": {"cell_angstrom": [10.5, 10.5, 27.0], "elements": "O O O O O Si Si Si Si O Si Si O O O O O O O O Si Si O O Si Si O O O O Si O O Si Si O O Si O O Si Si Si Si O Si O O O O O O Si Si O O O Si O O O O O Si O O O O O Si O O Hf O Hf Hf Hf Hf O O O O O O O O O O O Hf O O O O O O O O O O O O O O Hf Hf Hf O O O O O Hf Hf Hf O O O O O Hf Hf Hf Hf Hf Hf O Hf O Hf Hf O O O O O Hf Hf O O Hf O O O O Dy O O O Dy Dy Dy O O", "tags": "0110100111100100111001010110001111000011111110111000011100000000001110012211112111212112212221211212122112122121212112121221222211221111212221121111111111", "positions_angstrom": [[1.5, 6.109, 8.343], [8.165, 1.601, 11.906], [9.296, 0.207, 9.492], [9.453, 1.032, 5.016], [9.059, 9.314, 11.765], [4.208, 8.184, 6.021], [9.647, 2.476, 5.811], [8.961, 5.224, 10.787], [9.977, 9.525, 10.445], [3.853, 9.42, 10.307], [6.846, 3.97, 9.099], [3.072, 6.487, 8.209], [7.533, 4.379, 7.712], [8.965, 6.115, 12.133], [8.498, 3.562, 5.397], [2.8, 2.696, 7.335], [0.968, 9.976, 10.901], [0.47, 1.824, 11.719], [5.332, 7.544, 11.541], [9.347, 2.106, 7.374], [7.524, 4.675, 6.126], [10.116, 6.24, 13.299], [7.769, 8.031, 7.455], [9.501, 3.766, 11.147], [6.704, 9.218, 7.484], [0.08, 6.856, 8.703], [4.828, 6.003, 13.422], [3.265, 4.152, 5.251], [8.193, 6.123, 5.741], [9.105, 8.671, 5.215], [1.672, 0.911, 11.103], [5.968, 0.503, 10.704], [7.332, 2.488, 9.595], [6.796, 1.861, 11.012], [9.963, 10.041, 5.527], [0.976, 9.902, 5.008], [5.645, 8.907, 6.299], [2.952, 1.328, 8.2], [2.227, 1.465, 9.663], [0.951, 5.717, 12.572], [5.548, 7.459, 13.231], [3.838, 7.918, 10.92], [9.56, 2.472, 12.074], [5.342, 6.811, 17.289], [9.737, 5.727, 9.481], [2.338, 2.895, 5.778], [5.294, 4.123, 9.294], [3.644, 6.745, 9.762], [7.406, 5.037, 10.298], [3.351, 7.867, 7.374], [0.69, 3.065, 5.646], [9.98, 10.101, 7.149], [4.397, 5.188, 5.889], [5.052, 10.258, 9.601], [5.934, 9.116, 8.891], [4.801, 8.65, 14.058], [5.934, 4.643, 5.686], [2.359, 10.478, 5.623], [3.961, 5.355, 7.457], [3.424, 9.337, 5.201], [2.252, 0.192, 7.255], [2.692, 1.472, 5.028], [4.458, 0.77, 8.463], [8.807, 7.499, 6.348], [10.143, 7.243, 7.211], [4.354, 6.725, 5.274], [10.366, 8.174, 9.614], [5.849, 2.828, 11.885], [9.429, 2.758, 13.675], [9.003, 0.622, 7.931], [7.481, 0.161, 7.501], [2.833, 7.807, 12.16], [3.9, 5.042, 21.563], [5.05, 3.291, 21.988], [8.011, 8.7, 17.775], [5.659, 3.544, 16.555], [0.621, 6.881, 15.971], [0.151, 10.182, 16.505], [10.3, 3.301, 21.992], [1.536, 10.239, 18.338], [4.724, 8.226, 16.681], [3.8, 3.31, 17.207], [2.608, 3.299, 21.939], [9.685, 10.366, 14.788], [5.371, 5.043, 20.174], [9.784, 8.172, 16.882], [1.554, 6.957, 18.078], [5.37, 8.544, 20.172], [10.297, 10.3, 21.987], [5.446, 10.026, 15.733], [7.855, 10.298, 21.938], [7.897, 8.548, 19.98], [5.371, 1.546, 20.169], [5.626, 5.514, 16.376], [2.606, 10.296, 21.935], [9.208, 0.001, 17.856], [6.378, 1.349, 16.325], [2.65, 1.551, 19.98], [3.94, 10.495, 17.379], [2.648, 8.55, 19.975], [10.006, 5.437, 14.733], [5.047, 10.295, 21.985], [5.045, 6.793, 21.987], [4.019, 0.502, 14.667], [8.468, 9.11, 13.674], [1.236, 10.301, 20.462], [2.624, 1.497, 17.809], [7.899, 5.047, 19.982], [10.296, 6.797, 21.988], [1.261, 1.43, 16.315], [7.854, 6.801, 21.938], [2.276, 6.813, 14.863], [6.489, 3.295, 20.462], [7.76, 1.454, 17.863], [1.239, 3.301, 20.464], [8.775, 2.33, 16.246], [2.423, 3.709, 14.422], [7.9, 1.55, 19.981], [6.715, 10.255, 18.365], [7.857, 3.298, 21.939], [2.531, 4.966, 17.908], [3.898, 8.544, 21.56], [9.148, 8.548, 21.566], [7.684, 1.878, 14.577], [6.485, 6.795, 20.463], [9.152, 5.047, 21.566], [2.604, 6.8, 21.931], [3.903, 1.544, 21.563], [1.76, 8.926, 16.084], [2.721, 5.434, 13.423], [6.487, 10.296, 20.462], [0.12, 8.55, 20.176], [3.998, 6.5, 18.152], [1.569, 3.239, 18.428], [6.656, 7.113, 18.207], [7.235, 8.964, 16.004], [9.152, 1.55, 21.567], [2.937, 8.614, 17.816], [0.122, 1.554, 20.176], [2.649, 5.045, 19.978], [1.234, 6.799, 20.459], [6.095, 3.125, 14.608], [1.028, 4.995, 16.63], [0.12, 5.049, 20.174], [7.0, 0.11, 14.029], [3.99, 2.331, 13.307], [7.115, 7.633, 13.497], [3.459, 4.131, 12.042], [6.671, 3.192, 18.24], [0.364, 3.329, 15.356], [2.742, 9.274, 13.836], [5.197, 4.976, 11.254], [2.763, 0.756, 12.289], [10.124, 7.753, 13.97]]}, "structure_after_r2SCAN": {"cell_angstrom": [10.5, 10.5, 27.0], "elements": "O O O O O Si Si Si Si O Si Si O O O O O O O O Si Si O O Si Si O O O O Si O O Si Si O O Si O O Si Si Si Si O Si O O O O O O Si Si O O O Si O O O O O Si O O O O O Si O O Hf O Hf Hf Hf Hf O O O O O O O O O O O Hf O O O O O O O O O O O O O O Hf Hf Hf O O O O O Hf Hf Hf O O O O O Hf Hf Hf Hf Hf Hf O Hf O Hf Hf O O O O O Hf Hf O O Hf O O O O Dy O O O Dy Dy Dy O O", "tags": "0110100111100100111001010110001111000011111110111000011100000000001110012211112111212112212221211212122112122121212112121221222211221111212221121111111111", "positions_angstrom": [[1.5, 6.109, 8.343], [8.112, 1.696, 11.894], [9.321, 0.211, 9.484], [9.453, 1.032, 5.016], [9.042, 9.28, 11.706], [4.208, 8.184, 6.021], [9.647, 2.476, 5.811], [8.919, 5.234, 10.687], [9.988, 9.511, 10.428], [3.834, 9.429, 10.295], [6.811, 3.951, 9.067], [3.072, 6.487, 8.209], [7.533, 4.379, 7.712], [9.04, 6.114, 12.025], [8.498, 3.562, 5.397], [2.8, 2.696, 7.335], [0.983, 9.976, 10.901], [0.411, 1.826, 11.573], [5.307, 7.49, 11.447], [9.347, 2.106, 7.374], [7.524, 4.675, 6.126], [10.147, 6.252, 13.212], [7.769, 8.031, 7.455], [9.5, 3.778, 10.972], [6.704, 9.218, 7.484], [0.085, 6.861, 8.688], [4.784, 6.006, 13.381], [3.265, 4.152, 5.251], [8.193, 6.123, 5.741], [9.105, 8.671, 5.215], [1.633, 0.942, 11.027], [5.982, 0.463, 10.693], [7.297, 2.463, 9.532], [6.748, 1.866, 10.951], [9.963, 10.041, 5.527], [0.976, 9.902, 5.008], [5.645, 8.907, 6.299], [2.952, 1.328, 8.2], [2.2, 1.499, 9.62], [1.075, 5.85, 12.606], [5.526, 7.436, 13.127], [3.807, 7.924, 10.906], [9.552, 2.537, 11.956], [5.432, 6.786, 16.984], [9.662, 5.748, 9.375], [2.338, 2.895, 5.778], [5.259, 4.111, 9.211], [3.615, 6.738, 9.758], [7.352, 5.024, 10.268], [3.351, 7.867, 7.374], [0.69, 3.065, 5.646], [9.98, 10.101, 7.149], [4.397, 5.188, 5.889], [5.05, 10.244, 9.589], [5.918, 9.094, 8.878], [4.803, 8.696, 13.855], [5.934, 4.643, 5.686], [2.359, 10.478, 5.623], [3.961, 5.355, 7.457], [3.424, 9.337, 5.201], [2.252, 0.192, 7.255], [2.692, 1.472, 5.028], [4.458, 0.77, 8.463], [8.807, 7.499, 6.348], [10.143, 7.243, 7.211], [4.354, 6.725, 5.274], [10.423, 8.171, 9.604], [5.74, 2.858, 11.701], [9.511, 2.843, 13.535], [9.003, 0.622, 7.931], [7.481, 0.161, 7.501], [2.833, 7.856, 12.163], [4.027, 5.028, 21.179], [5.177, 3.277, 21.604], [8.097, 8.692, 17.474], [5.8, 3.548, 16.233], [0.601, 6.766, 15.893], [0.248, 10.136, 16.205], [10.427, 3.287, 21.608], [1.64, 10.191, 17.94], [4.88, 8.212, 16.375], [3.949, 3.245, 16.826], [2.735, 3.284, 21.555], [9.571, 10.49, 14.594], [5.498, 5.028, 19.79], [9.881, 8.165, 16.689], [1.611, 6.967, 17.835], [5.496, 8.53, 19.788], [10.424, 10.286, 21.603], [5.544, 10.029, 15.482], [7.982, 10.284, 21.553], [8.024, 8.534, 19.596], [5.498, 1.531, 19.785], [5.74, 5.505, 16.074], [2.732, 10.281, 21.55], [9.32, -0.013, 17.548], [6.53, 1.323, 16.008], [2.776, 1.536, 19.596], [4.038, 10.44, 17.044], [2.774, 8.535, 19.591], [10.012, 5.401, 14.605], [5.174, 10.28, 21.6], [5.172, 6.778, 21.603], [4.183, 0.574, 14.447], [8.395, 9.056, 13.617], [1.362, 10.286, 20.078], [2.737, 1.493, 17.42], [8.025, 5.032, 19.598], [10.423, 6.783, 21.604], [1.358, 1.33, 15.938], [7.98, 6.787, 21.554], [2.496, 6.14, 15.405], [6.616, 3.28, 20.078], [7.889, 1.453, 17.537], [1.366, 3.287, 20.08], [8.884, 2.362, 16.015], [2.432, 3.583, 14.335], [8.027, 1.536, 19.597], [6.802, 10.23, 17.971], [7.984, 3.284, 21.555], [2.587, 5.018, 17.422], [4.025, 8.529, 21.176], [9.275, 8.533, 21.181], [7.821, 1.786, 14.312], [6.612, 6.78, 20.079], [9.278, 5.033, 21.182], [2.731, 6.785, 21.546], [4.03, 1.53, 21.179], [1.836, 8.803, 15.648], [2.775, 5.344, 13.525], [6.613, 10.282, 20.078], [0.247, 8.535, 19.791], [4.075, 6.544, 17.855], [1.716, 3.204, 17.99], [6.774, 7.086, 17.86], [7.39, 8.937, 15.64], [9.279, 1.536, 21.182], [3.051, 8.546, 17.449], [0.248, 1.539, 19.792], [2.776, 5.03, 19.594], [1.361, 6.784, 20.075], [6.249, 3.102, 14.316], [0.715, 4.982, 16.7], [0.246, 5.034, 19.789], [6.973, 0.066, 13.744], [4.044, 2.397, 13.196], [7.098, 7.533, 13.346], [3.396, 4.207, 12.006], [6.791, 3.176, 17.91], [0.355, 3.318, 15.313], [2.817, 9.609, 13.567], [5.102, 5.022, 11.132], [2.743, 0.871, 12.197], [10.109, 7.742, 13.914]]}, "notes_on_the_results": {"known_limit": "Where our DFT code holds a lanthanide's 4f shell in the core, it uses pslibrary's PAW files with an added f projector. That projector was set by agreement with VASP, so a repeat in VASP isn't wholly independent. "}, "run_times": ["melt and quench of 2 cells with the learned potential PET-MAD, 64 runs (154 atoms): 2,453 to 8,651 s each on 4 vCPUs (AMD EPYC, Intel Xeon).", "r²SCAN relaxation in our DFT code, 128 runs (154 atoms): 119 to 1,497 s each on 16 vCPUs (AMD EPYC, Intel Xeon).", "HSE06 single point in our DFT code, 4 runs (154 atoms): 420 to 805 s each on 16 vCPUs (AMD EPYC, Intel Xeon)."]}